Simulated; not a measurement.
{"formula": "LiCeTiO4", "space_group": "P4/nmm", "property": "effective masses", "method": {"name": "r²SCAN+U without spin–orbit coupling or phonons, as the bare bands' conductivity masses, averaged over each edge's carriers at 300 K", "program": "The DFT code and BoltzTraP2 26.3.1"}, "notes": ["A carrier's mass is the harmonic mean over directions.", "The distance to the next band is the least at one k-point, among the states within 0.1 eV of the edge.", "The masses are averaged over magnetic domains.", "A density-of-states mass is that of one band with both spins which would hold as many carriers.", "The moments are held in their order, which a real crystal may have lost at 300 K. Another order, even of nearly the same energy, can halve or double a heavy mass.", "Values are capped at 50 mₑ. A heavier mass is only rough, and the interpolation's noise can make it far too light.", "These masses can depend strongly on the U, and with the same U two codes differed by a quarter in one of our tests. Real carriers in such a crystal may hop as small polarons, which are left out.", "The remaining notes are on the crystal's structure and ground state.", "In our tests on UO₂, CeO₂ and CeF₃, the gap in r²SCAN+U was about 1 to 3 eV too narrow (against the measured gaps in Chen and Kaltsoyannis, J. Phys. Chem. C 126, 11426, 2022; Lukens et al., Chemical Science, 2023; and Itoh et al., Journal of Luminescence, 2009).", "r²SCAN+U can choose the wrong magnetic order, or give one to a crystal that really has none."], "caution": "Some of these results are doubtful; see the notes after them.", "structure": {"origin_choice": 2, "cell": {"a": 3.729, "c": 12.239}, "sites": [["Li", "2a", 0.75, 0.25, 0], ["Ce", "2c", 0.25, 0.25, 0.3832], ["Ti", "2c", 0.25, 0.25, 0.7943], ["O", "2c", 0.25, 0.25, 0.5753], ["O", "2c", 0.25, 0.25, 0.9399], ["O", "4f", 0.75, 0.25, 0.2463]], "relaxed_in": "r²SCAN+U (U = 1 eV on Ce and 1.4 eV on Ti)", "starting_structure": "a calculated one, made by putting other elements into a structure from the Materials Project or the Crystallography Open Database and relaxing it with the learned potential PET-OMat"}, "values": {"electron_mass_mₑ": 1.0, "electron_masses_by_direction_mₑ": {"in the ab plane": 0.67, "along c": "over 50"}, "electron_density_of_states_mass_mₑ": 2.2, "effective_density_of_conduction_states_at_300_K_per_cm3": 8.5e+19, "conduction_bottom_at": "Z", "distance_to_the_next_conduction_band_of_its_spin_eV": 0.0, "distance_to_the_conduction_bottom_of_the_other_spin_eV": 0.02, "hole_mass_mₑ": 4.0, "hole_masses_by_direction_mₑ": {"in the ab plane": 2.7, "along c": "over 50"}, "hole_density_of_states_mass_mₑ": 2.9, "effective_density_of_valence_states_at_300_K_per_cm3": 1.2e+20, "valence_top_at": "Z", "distance_to_the_next_valence_band_of_its_spin_eV": 0.04, "distance_to_the_valence_top_of_the_other_spin_eV": 2.94}, "ground_state": {"method": "r²SCAN+U", "program": "dft", "energy_above_hull_meV_per_atom": 30, "magnetic_order": "ferromagnetic", "kind_of_order_is_decided_in_this_method": false}, "notes_on_the_results": {"notes": ["Electrons, whose edge lies at Z: 0.67 mₑ in the ab plane and 92000 along c, with a harmonic mean of 1.00. Their density-of-states mass, that of one band with both spins which would hold as many carriers as all their valleys do, is 2.25 mₑ. Two bands of one spin meet at the edge, to within 5 meV. The other spin's edge lies about 0.02 eV higher.", "Holes, whose edge lies at Z: 2.68 mₑ in the ab plane and over 100000 along c, with a harmonic mean of 4.02. Their density-of-states mass, that of one band with both spins which would hold as many carriers as all their valleys do, is 2.85 mₑ. At the edge's own wavevector, the next band of its spin lies 0.11 eV lower. Among the states within 0.1 eV of the edge, that vertical distance falls to about 0.04 eV. The other spin's edge lies about 2.94 eV lower.", "HSE06 puts the conduction bottom at Γ, so the electrons' masses may differ from these.", "HSE06 puts the valence top at Γ, so the holes' masses may differ from these.", "The gap of these bands, 0.14 eV, is well under HSE06's, 1.57, so their edges may be other states than the real ones, or have other shapes.", "The conduction band may be cerium's 4f, which r²SCAN misplaces.", "The remaining notes are on the crystal's structure and ground state.", "The magnetic order is undecided, since the lowest states are too close to rank with confidence.", "An order of the f orbitals strains the crystal by up to 0.3%, which is averaged out in the structure that is given."], "on_the_method": {"known_error": "We have no test on magnets or on bands as narrow as its holes', whose masses depend strongly on the functional and the U, and whose real carriers often hop as small polarons."}}, "run_times": {"this_property": ["r²SCAN+U single point with band energies, 6 runs (14 atoms, 300 k-points, spin-polarised): from 25 s (bands at 137 k-points) to 86 s (bands at 320 k-points) on 16 vCPUs, summing to 5.6 min.", "BoltzTraP2, band interpolation and Boltzmann transport (14 atoms, 6 bands, 276 irreducible k-points): 7 s on 4 vCPUs (AMD EPYC).", "Together these used 90 vCPU-minutes."]}}